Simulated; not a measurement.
{"formula": "ZnBeGe2N4", "space_group": "I-4", "property": "point defect", "of": {"defect": "N vacancy"}, "method": {"name": "DD-RSH-CAM supercell at one k-point, with the atoms held where r²SCAN left them after a search in PBEsol, and corrected for its size", "program": "VASP 6.6.1, with our DFT code for the band gap and the permittivities, and pydefect 0.10.1 for the correction", "known_error": "Seven anion vacancies' levels were 0.2 eV from measured ones on average."}, "notes": ["Charges from +3 to −1 were calculated, in a supercell of 80 atoms whose images lie 9.7 Å apart. There, at one mean-value k-point, away from Γ, VASP relaxed twelve defect structures with PBEsol, and then, with r²SCAN, the best at each charge that the defect held. A relaxation stops, often at its first step in the second functional, once it is predicted to gain under 4 meV more in the first or 8 meV in the second, and that gain is counted. One that runs out of steps may have up to 50 meV left. The size correction (after Kumagai and Oba) uses a static permittivity of 9.7 to 9.8 by axis.", "The remaining notes are on the crystal's structure and ground state.", "The gap in r²SCAN is typically 20 to 30% too narrow, by our tests."], "caution": "Some of these results are doubtful; see the notes after them.", "structure": {"cell": {"a": 4.352, "c": 8.648}, "sites": [["Zn", "2a", 0, 0, 0], ["Be", "2c", 0, 0.5, 0.25], ["Ge", "2b", 0, 0, 0.5], ["Ge", "2d", 0, 0.5, 0.75], ["N", "8g", 0.2286, 0.2429, 0.3658]], "relaxed_in": "r²SCAN", "starting_structure": "a calculated one from the Open Quantum Materials Database"}, "values": {"host_band_gap_eV": 4.36, "stable_charges": [1, 0, -1], "transition_levels": [{"charges": "+1/0", "above_valence_band_eV": 3.05, "below_conduction_band_eV": 1.31}, {"charges": "0/-1", "above_valence_band_eV": 3.68, "below_conduction_band_eV": 0.69}]}, "ground_state": {"method": "r²SCAN", "program": "our DFT code", "energy_above_hull_meV_per_atom": 38, "magnetic_order": "none"}, "notes_on_the_results": {"notes": ["VASP then ran DD-RSH-CAM on three of the defect's structures and on the perfect cell, with the atoms held. Those are the states that were stable in r²SCAN or might become so, and the hybrid hasn't tested any other charge. The valence-band top is the perfect cell's highest level, moved by r²SCAN's step from its k-point to the true top, and the gap of 4.4 eV is DD-RSH-CAM's by our DFT code. DD-RSH-CAM's share of exact exchange falls from 100% at short range to 19% at long range, which is the inverse of the crystal's electronic permittivity, and is half way between at 0.3 Å.", "As the Fermi level rises through the gap, the defect's charge goes from +1 to 0, then −1. (+1/0) lies 3.05 eV above the valence-band top and 1.31 eV below the conduction-band bottom. (0/−1) lies 3.68 eV above the valence-band top and 0.69 eV below the conduction-band bottom.", "Counting from the valence-band top, the study from r²SCAN's energies, in HSE06's gap of 3.8 eV, has (+1/0) at 2.55 eV; (0/−1) at 3.21 eV. That puts (+1/0) 1.28 eV and (0/−1) 0.61 eV below HSE06's conduction-band bottom.", "At a charge of +1, its nearest Be (at first 1.80 Å away) moves about 0.4 Å outwards, its 2 nearest Ge (at first 1.87 Å away) move about 0.1 Å inwards, and its nearest Zn (at first 2.00 Å away) moves about 0.05 Å inwards. At a charge of 0, with one unpaired electron and 59% of the atoms' spin on two Ge and one N, its nearest Be (at first 1.80 Å away) moves about 0.4 Å outwards, its 2 nearest Ge (at first 1.87 Å away) move about 0.05 Å inwards, and its nearest Zn (at first 2.00 Å away) moves about 0.2 Å inwards. At a charge of −1, its nearest Be (at first 1.80 Å away) moves about 0.3 Å outwards, its 2 nearest Ge (at first 1.87 Å away) move about 0.1 Å inwards, and its nearest Zn (at first 2.00 Å away) moves about 0.3 Å inwards.", "At a charge of +1, DD-RSH-CAM leaves a force of 0.9 eV/Å, net of any in the perfect cell, on an atom, so that state might gain up to some tenths of an eV by relaxing."]}, "run_times": {"this_property": ["Our DFT code, r²SCAN DFPT permittivity and Born charges with their ground state (8 atoms, 6×6×6 k-mesh, further k-points of its own for the field's response): 12 s on 16 vCPUs (AMD EPYC).", "Our DFT code, RPA@r²SCAN dielectric matrix at one q-point with its ground state (8 atoms, 9 k-points, 735 empty bands, 150 eV screening cutoff): 13 s on 4 vCPUs (AMD EPYC).", "Our DFT code, DD-RSH-CAM single point (8 atoms, 128 k-points): 19 s on 16 vCPUs (AMD EPYC).", "Our DFT code, r²SCAN single point (8 atoms, 128 k-points): 4 s on 4 vCPUs (AMD EPYC 9R45).", "Our DFT code, HSE06 single point (8 atoms, 128 k-points): 15 s on 16 vCPUs (AMD EPYC).", "Our DFT code, r²SCAN single point with band energies (8 atoms, 245 k-points, bands at 4 k-points): 8 s on 4 vCPUs (AMD EPYC).", "Our DFT code, r²SCAN DFPT Γ-point phonons, permittivity and Born charges with their ground state (8 atoms, 6×6×6 k-mesh, further k-points of its own for the field's response): 18 s on 16 vCPUs (AMD EPYC).", "pydefect, finite-size charge corrections, 13 runs: 2 s each on 4 vCPUs (AMD EPYC), summing to 26 s.", "Its runs, timed or not, include those on the perfect crystal, and the semilocal search for the defect's structures."]}}